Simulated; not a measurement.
{"title": "Selective deposition: MoCl₅ [molybdenum pentachloride] on a layer of the inhibitor pyridine on bare W(110)", "layer": {"each_molecule_binds_by": "pyridine → C₅H₄N* + ½ H₂", "molecules_in_the_full_cell": 7, "molecules_per_nm2": 4.7, "note": "The layer is taken as given here, whether or not it would form and last at a process's temperature."}, "notation": "A star marks what is bound to the surface, and an inhibitor's group is written as its formula in square brackets.", "series": [{"series": "Selective deposition: MoCl₅ [molybdenum pentachloride] on a layer of pyridine on each surface", "what_changes": "the surface"}, {"series": "Selective deposition: each precursor on a layer of pyridine on bare W(110)", "what_changes": "the precursor"}, {"series": "Selective deposition: MoCl₅ [molybdenum pentachloride] on a layer of each inhibitor on bare W(110)", "what_changes": "the inhibitor"}], "method": {"slab": "The slab was cut from the bulk crystal, with 4 atomic layers. The lowest 2 are held at the bulk's places. Its pattern was then repeated in a wider cell. Learned potentials proposed the layer's packing. For this record DFT relaxed all but the 42 held atoms of the slab's 154 (W₈₄C₃₅H₂₈N₇), in a periodic cell of 12.94 by 12.94 Å at 118° (1.48 nm²) that is 30 Å high. Those atoms and that height are the full layer's.", "dft": "Plane-wave PAW DFT, with a cutoff of 510 eV (around which the plane waves fade out), a 2×2 mesh of k-points shifted from Γ by 0.5 and 0.5 of a step, Gaussian smearing of 0.2 eV and a dipole correction. Each gas is one molecule in a box, at the same cutoff. Structures were converged on r²SCAN+rVV10's own forces, to 0.05 eV/Å, or at worst 0.1, unless a doubt says otherwise, by our optimiser, in which a learned potential only chooses the next point. Each energy is then a single point with a search for lower electronic states, magnetic ones included. The values in optB88-vdW and rev-vdW-DF2 are such single points on r²SCAN+rVV10's structures, and not those methods' own minima or saddles.", "search": "The structures were proposed by the potential PET-MAD (PET-MAD-S 1.6, learned from r²SCAN without spin), with D3(BJ) added. For binding, the whole precursor was dropped on the layer from up to 32 starts, and the lowest were briefly annealed with the layer. A reaction's own start counts as bound too, unless the potential's way in to it has a hump that would hinder it. A lower start behind such a hump is noted, or listed as a reaction if it binds by over 1.8 eV. Each search's energies count from the lowest, in DFT, of a few forms of the layer alone, among them any lower one that it had itself made. These reactions were searched, unless a note says otherwise: the sort that is fastest on the clean face and up to two others, at the roomiest places that the layer leaves, and the likeliest of a few sorts of attack on the inhibitor. For each, the precursor was lowered into the layer from up to 32 starts, held with its bonds half made, and annealed. The lowest structures were climbed to saddles, or scanned along those bonds. Where the top was low, the precursor was also drawn back out by stages, to look for a higher point on its way in. DFT then converged the best path's top and its products, but didn't follow the path between them. A saddle has a negative curvature in DFT along the reacting bonds, and may have soft unstable motions besides. Where none was reached, the top is a structure that springs held, without the springs' energy, which can lie above or below the true saddle. Where the way in has a top too, the values are for the one whose free energy at 500 K is estimated to be higher, and each rate takes whichever is higher by its own method and temperature. A second learned potential also annealed some of the best structures, and its structure is used where DFT found that clearly lower. A lower pose or path, or another reaction altogether, may exist.", "warnings": "The optimiser's points go through the program's interface for dynamics, which can warn of a trajectory's energy whenever the search jumps to an unrelated structure. A real change of electronic state at a given structure shows against its single point, and is then listed as a doubt.", "states": "All of these are r²SCAN+rVV10's, unless a key names another method. An atom's number is its place in the cell, and a bonded neighbour is any atom within about 1.3 times the sum of the covalent radii, which at a saddle can be a mere contact. Energies count from the surface before the step, with any arriving gas far away. Atoms' moments are Hirshfeld's. The dipole is the whole cell's, and is positive where its positive end is on top. The room above a site is the mean distance to the inhibitors' nearest heavy atom from points 1.5, 3 and 4.5 Å above it, each counted up to 6 Å. Positions are those of the precursor and the atoms that hold it, with the vacuum along +z.", "rates": "Rates are by transition-state theory, from each named method's energies on r²SCAN+rVV10's structures, with a value for each temperature. The spread is the range of the methods' logarithms. rev-vdW-DF2 and optB88-vdW are close kin, so their agreement shows little. Gases are ideal, with their translation, rigid rotation, symmetry number and spin. Vibrations from the clean face are r²SCAN+rVV10's harmonic ones for the same sort of state without the inhibitor, so they leave out any entropy that crowding takes. Estimated vibrations come from a rule of ours, which turns a gas's rigid motions into soft vibrations and is fitted to calculated ones, so their prefactors are only typical ones. On 919 calculated states, most of them outside that fit, it misses the free energy's thermal part by 12% on average (about 13-fold in a rate at 280 °C), and by far more with bulky ligands, so it's shifted to match a like calculated state where there is one. Every site is taken to cover 0.2 nm², to match the calculated one, to ignore its neighbours and to trap each molecule that strikes it while it's empty. Desorption follows from that by detailed balance. “At once” marks a constant over kT/h, about 10¹³ s⁻¹, where this theory fails and no spread is given. A reaction's rate is how fast an unreacted site is converted for good, if that were its only reaction. A product can fall back until its by-product leaves, or until a further step uses it up, which is assumed to take a second. Only the time that a site spends unreacted is counted, so a rate can exceed that step's. The rate includes the wait for a molecule, so it can't exceed the collisions, and methods that all reach that limit may still differ on the barrier. Tunnelling, other conformers and a weakly bound molecule's free gliding are left out, so the spread isn't the whole error. These are single steps on an ideal face, and not rates of growth. An unbonded top on the way in has a loose molecule's estimate, plus 0.14 eV at 500 K, which is the mean excess of six such tops' own vibrations on oxides."}, "known_errors": ["This method's transition states missed our check against measurements: r²SCAN+rVV10 put 18 of 19, mostly of small molecules on silicon and metals, lower against the gas than experiments do, and was off by 0.38 eV on average (76% of their mean size, or 3.7 decades in a rate at 250 °C), and rev-vdW-DF2 by 0.30 eV (59%). A second check judged r²SCAN+rVV10's mean errors by pass marks that we fixed beforehand. Its measurements are mostly of small molecules, and its desorptions mostly of weakly bound ones, near 200 K. The 55 free-energy barriers to desorption from metals were 22% off, mostly too high, which passes, but is no better than guessing one value for all (rev-vdW-DF2 was 30% off, mostly too low, and misses). Without Au and Ag r²SCAN+rVV10's error is 32%, which would miss. The 31 on bare oxides and graphite were 18% off, which passes (rev-vdW-DF2 was 29% off, and misses). The 20 prefactors of desorption were 1.5 decades off, mostly too high, which only just passes, but is no better than guessing one value for all. The 16 free-energy barriers to a first reaction on metals were 26% off, mostly too low, which misses (rev-vdW-DF2 was 26% off, mostly too low, and misses). The 14 free-energy barriers to a layer's decomposition on metals were 51% off, mostly too high, which misses, and is no better than guessing one value for all (rev-vdW-DF2 was 50% off, and misses). The worst was four times too high, in a perfect layer that left its fragments no free site, and 3 more layers gave no value. The 10 chances that a precursor reacts at a collision were 4.2 decades off, too high in 8, which misses, and is no better than guessing one value for all (rev-vdW-DF2 was 4.0 decades off, too high in 8, and misses). About half of those references are our estimates from the dose that saturates a face, whereas the calculation is for its best site. The 12 chances that H₂ or CH₄ reacts at a collision with a metal were 1.6 decades off, too high in 12, which passes (rev-vdW-DF2 was 1.0 decades off, too high in 10, and passes). The 43 full layers' densities were 27% off, which misses. On metals the outcome was right for 42 of 43 molecules that react on heating, and 18 of 27 that leave whole, which misses. Another 5 of its slowest cases hadn't ended. No rate was checked for a precursor of Mo, Ru or Hf, on a native oxide, or for any precursor on a layer.", "The layer is one packing in a small periodic cell, on an ideal slab, and a missing molecule repeats in every cell. A real layer has a range of gaps, and boundaries and dirt, and can spread aside to make room. A co-reactant can also change it, as by hydrolysing a silane's remaining ligands. So these numbers don't say whether a real film grows. No barrier in a layer has been checked against a measurement.", "Forty cases on layers were searched again, from another seed and with twice the effort. In r²SCAN+rVV10, 76 bound states moved by 0.06 eV on average (5% of the binding), and three were lower by 0.2 to 0.9 eV. 126 reactions' tops moved by 0.15 eV (13% of their mean distance from the gas's level): 12 were lower by 0.2 to 1.3 eV, and 14 higher by 0.2 to 1.0. So the fastest rate at 250 °C moved over a hundredfold on 17 of 75 faces. Both searches share their potentials and their rules for sites, and can miss the same path.", "Outside the rates, energies are electronic ones, extrapolated to no smearing, with no zero-point, thermal or entropy terms and no spin–orbit coupling. They hold for this slab and coverage, and the slab's size wasn't varied for this case.", "These are calculated steps on ideal slabs, and no forecast of whether or where a film grows, even where the methods agree. A rule that we built on such steps called 22 of 50 published cases of selective deposition rightly (44%), where always saying “no selectivity” gets 25."], "on_the_full_layer": {"the_layer_alone": {"room_above_the_roomiest_site_Å": 2.3, "work_function_eV": 2.75, "dipole_e_Å": 1.88}, "binding": {"doubts": ["Some of these results are doubtful; see the notes after them."], "value": {"quantity": "adsorption energy of the whole precursor, which is negative where it binds", "eV": {"r²SCAN+rVV10": -2.27, "optB88-vdW": -2.05, "rev-vdW-DF2": -1.79}, "agreement": "The slab's 3 methods with dispersion agree on the sign, and span 0.48 eV, or 21% of r²SCAN+rVV10's value."}, "held_by": "the charge that it has traded with the surface, with no bond or hydrogen bond, going by distances", "shortest_distances_Å": {"its Cl to an inhibitor's H": 2.54}, "height_of_its_Mo_above_the_undisturbed_layer's_highest_heavy_atom_Å": 2.8, "bader_charge_of_the_bound_molecule_e": -0.89, "notes_on_the_results": {"doubts": ["The bound precursor is partly or wholly an ion, with no bond to the face or the layer. Such ions repel, so this binding holds only for about one to a cell, and doesn't show that they would fill the sites. No hybrid checked that transfer of charge, which semilocal functionals tend to overstate."]}}, "reactions": [{"sort": "scission of its Mo–Cl bond", "equation": "MoCl₅ → MoCl₄* + Cl*"}, {"sort": "an attack at the N that anchors the inhibitor, with a ligand going to the face's W", "equation": "[C₅H₄N]* + MoCl₅ → Cl* + [C₅H₄N]MoCl₄*", "outcome": "Its products didn't keep their bonds as DFT relaxed them."}], "note_on_the_rates": "They have each molecule wait as the bound ion, whose coverage isn't known. For the gas meeting an empty site, which is an upper limit, the fastest has a log10 rate of 3.0 per site per second at 250 °C in r²SCAN+rVV10.", "rates": {"celsius": [250, 400, 550], "gas_pressure_Pa": 10, "log10_collisions_with_a_site_per_second": [4.1, 4.1, 4.0], "the_whole_molecule": {"vibrations": "estimated", "entropy_of_adsorption_J_per_mol_K_at_400_C_and_1_bar": -172, "desorption": {"log10_prefactor_per_second_at_400_C": 16.8, "arrhenius_activation_energy_eV_at_400_C": {"r²SCAN+rVV10": 2.13, "rev-vdW-DF2": 1.65, "optB88-vdW": 1.91}, "log10_rate_constant_per_second": {"r²SCAN+rVV10": [-3.7, 0.9, 3.8], "rev-vdW-DF2": [0.9, 4.5, 6.7], "optB88-vdW": [-1.6, 2.6, 5.2], "spread": [4.6, 3.6, 2.9]}}, "log10_share_of_sites_taken_if_it_did_not_react": {"r²SCAN+rVV10": [0.0, 0.0, -0.2], "rev-vdW-DF2": [0.0, -0.6, -2.7], "optB88-vdW": [0.0, 0.0, -1.1], "spread": [0.0, 0.6, 2.5]}}, "reactions": [{"equation": "MoCl₅ → MoCl₄* + Cl*"}]}}, "on_the_layer_with_one_molecule_missing": {"the_layer_alone": {"room_above_the_roomiest_site_Å": 2.8, "work_function_eV": 2.87, "dipole_e_Å": 1.78}, "binding": {"doubts": ["Some of these results are doubtful; see the notes after them."], "value": {"quantity": "adsorption energy of the whole precursor, which is negative where it binds", "eV": {"r²SCAN+rVV10": -4.8, "optB88-vdW": -4.13, "rev-vdW-DF2": -4.18}, "agreement": "The slab's 3 methods with dispersion agree on the sign, and span 0.67 eV, or 14% of r²SCAN+rVV10's value."}, "held_by": "bonding of its Mo to the face's W and bonding of its Cl to the face's W", "shortest_distances_Å": {"its Cl to the face's W": 2.44, "its Mo to the face's W": 2.62}, "height_of_its_Mo_above_the_undisturbed_layer's_highest_heavy_atom_Å": -2.3, "bader_charge_of_the_bound_molecule_e": -1.9, "notes_on_the_results": {"doubts": ["The search moved inhibitors by up to 2.7 Å across the face, and the energies include that. No barrier to those moves was calculated, so the layer may block more than this shows."]}}, "reactions": [{"sort": "scission of its Mo–Cl bond", "equation": "MoCl₅ → MoCl₄* + Cl*", "outcome": "Its products didn't keep their bonds as DFT relaxed them."}], "not_searched": ["No further reaction was searched, since in the learned potential the precursor reacts freely with the face itself."], "note_on_the_rates": "The bound precursor hardly leaves at these temperatures, so its metal is taken up however slowly it then reacts.", "rates": {"celsius": [250, 400, 550], "gas_pressure_Pa": 10, "log10_collisions_with_a_site_per_second": [4.1, 4.1, 4.0], "the_whole_molecule": {"vibrations": "estimated", "entropy_of_adsorption_J_per_mol_K_at_400_C_and_1_bar": -207, "desorption": {"log10_prefactor_per_second_at_400_C": 18.7, "arrhenius_activation_energy_eV_at_400_C": {"r²SCAN+rVV10": 4.72, "rev-vdW-DF2": 4.1, "optB88-vdW": 4.05}, "log10_rate_constant_per_second": {"r²SCAN+rVV10": [-26.8, -16.7, -10.2], "rev-vdW-DF2": [-20.8, -12.0, -6.4], "optB88-vdW": [-20.4, -11.6, -6.1], "spread": [6.4, 5.1, 4.1]}}, "log10_share_of_sites_taken_if_it_did_not_react": {"r²SCAN+rVV10": [0.0, 0.0, 0.0], "rev-vdW-DF2": [0.0, 0.0, 0.0], "optB88-vdW": [0.0, 0.0, 0.0], "spread": [0.0, 0.0, 0.0]}}}, "notes_on_the_results": {"doubts": ["No reaction with lasting products was found, which doesn't show that there is none."]}}, "run_times": ["annealing of the layer with the learned potential PET-MAD and D3(BJ), 2 runs (144 to 154 atoms): 564 to 697 s each on 16 vCPUs (AMD EPYC).", "search for the precursor's poses on the layer with the learned potential PET-MAD and D3(BJ), 2 runs (150 to 160 atoms): 902 to 1,113 s each on 16 vCPUs (AMD EPYC).", "search for the precursor's reaction in the layer with the learned potential PET-MAD and D3(BJ), 3 runs (150 to 160 atoms): 4,488 to 5,499 s each on 16 vCPUs (AMD EPYC).", "r²SCAN+rVV10 relaxation of a molecule in the DFT code, with the learned potential PET-MAD choosing the steps (6 atoms): 102 s on 8 vCPUs (AMD EPYC).", "r²SCAN+rVV10 single point of a molecule in the DFT code, with a search for lower electronic states (6 atoms): 49 s on 8 vCPUs (AMD EPYC).", "r²SCAN+rVV10 relaxation, with the learned potential PET-MAD choosing the steps, 6 runs (150 to 160 atoms): 558 to 1,843 s each on 32 vCPUs (AMD EPYC, Intel Xeon).", "anneals by molecular dynamics, and relaxations with a learned potential, and not DFT, 4 runs (150 to 160 atoms): 71 to 162 s each on one shared H100.", "r²SCAN+rVV10 single point, with a search for lower electronic states, 6 runs (150 to 160 atoms): 462 to 847 s each on 32 vCPUs (AMD EPYC, Intel Xeon).", "r²SCAN+rVV10 relaxation, with the learned potential PET-MAD choosing the steps, 2 runs (144 to 154 atoms): 77 to 107 s each on 16 vCPUs (AMD EPYC).", "r²SCAN+rVV10 single point, with a search for lower electronic states, 2 runs (144 to 154 atoms): 1,251 to 1,301 s each on 16 vCPUs (AMD EPYC).", "r²SCAN+rVV10 held relaxation, with the learned potential PET-MAD choosing the steps (160 atoms): 887 s on 32 vCPUs (AMD EPYC).", "r²SCAN+rVV10 search for a saddle in the DFT code, with the learned potential PET-MAD choosing the steps, 2 runs (160 atoms): 3,032 to 4,036 s each on 32 vCPUs (AMD EPYC, Intel Xeon).", "rev-vdW-DF2 single point, with a search for lower electronic states, 2 runs (144 to 154 atoms): 542 to 730 s each on 16 vCPUs (AMD EPYC).", "optB88-vdW single point, with a search for lower electronic states, 2 runs (144 to 154 atoms): 624 to 716 s each on 16 vCPUs (AMD EPYC).", "rev-vdW-DF2 single point of a molecule in the DFT code, with a search for lower electronic states (6 atoms): 35 s on 8 vCPUs (AMD EPYC).", "optB88-vdW single point of a molecule in the DFT code, with a search for lower electronic states (6 atoms): 52 s on 8 vCPUs (AMD EPYC).", "rev-vdW-DF2 single point, with a search for lower electronic states, 6 runs (150 to 160 atoms): 291 to 595 s each on 32 vCPUs (AMD EPYC, Intel Xeon).", "optB88-vdW single point, with a search for lower electronic states, 6 runs (150 to 160 atoms): 330 to 418 s each on 32 vCPUs (AMD EPYC, Intel Xeon)."]}